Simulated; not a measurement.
{"formula": "Ba3BiO6", "space_group": "R-3", "property": "magnetic ground state among collinear orders", "method": {"name": "r²SCAN", "program": "dft", "known_error": "On oxides and halides that come out as metals without a U in our tests, it told rightly whether a magnet has a net moment or is an antiferromagnet in 25 of 44, and gave moments to 32 of 38 that have no magnetic order. Its competing phases and elements may have used one too. Put on one zero, their energies agreed within 0.13 meV per atom in nine of ten, but about one magnetic run in fifty ended in another state."}, "notes": ["The moments are spins alone, and a site's is that within a sphere whose radius is about 0.4 of its atom's shortest bond.", "The values with spin–orbit coupling rest on a further run, with no atom moved and the spins started along c. All the others leave it out.", "Without a U, r²SCAN can turn an insulating oxide or halide with moments into a metal.", "r²SCAN can give a metal moments that are too large, or that the real one lacks, and can choose the wrong order."], "caution": "Some of these results are doubtful; see the notes after them.", "values": {"magnetic_order": "ferromagnetic", "kind_of_order_is_decided_in_this_method": true, "net_moment_μB_per_formula_unit": 1.0, "magnetisation_T": 0.063, "site_moments_μB": {"O": 0.16}, "spin_polarisation_at_fermi_level_percent": -100, "whole_band_gap_of_the_insulating_spin_eV": 3.16, "with_spin_orbit": {"sizes_of_spin_moments_μB": {"O": 0.16}, "net_spin_moment_μB_per_formula_unit": 1.0}, "without_it_on_the_same_k_points": {"sizes_of_spin_moments_μB": {"O": 0.16}, "net_spin_moment_μB_per_formula_unit": 1.0}, "list_of_orders": [{"order": "parallel spins", "energy_meV_per_magnetic_atom": 0}, {"order": "no moments", "energy_meV_per_magnetic_atom": 10.9}]}, "structure": {"cell": {"a": 6.506, "c": 15.133}, "sites": [["Ba", "3a", 0, 0, 0], ["Ba", "6c", 0, 0, 0.2622], ["Bi", "3b", 0, 0, 0.5], ["O", "18f", 0.0469, 0.2829, 0.5813]], "relaxed_in": "r²SCAN", "starting_structure": "a calculated one from the Alexandria database"}, "ground_state": {"method": "r²SCAN", "program": "dft", "energy_above_hull_meV_per_atom": 82}, "notes_on_the_results": {"notes": ["By their coarse meshes of k-points, the list's energies can be several meV off.", "The polarisation is averaged over about 0.1 eV, and is negative since it favours the minority spin.", "Another structure of this formula, one from Alexandria in space group P2_1/c, lies 12 meV per atom below the crystal.", "This is the lowest state found from eight collinear starts. The list's distances and energies, per O, are from rougher runs with fewer k-points, on the structure relaxed from parallel spins. With the two compared states relaxed and with the full k-points, the best other state lies 11.2 meV per O higher. One rougher run, whose opposed spins are slight within the atomic spheres, ended 5.1 meV per O above parallel spins, and isn't counted among the other states. So their lead may be smaller.", "It is a half-metal, with its gap in the majority spin."]}}